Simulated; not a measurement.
{"formula": "Cs2NaVO4", "space_group": "P2_1/m", "property": "electronic permittivity and Born charges", "method": {"name": "HSE06 perturbation theory, with the ions held, on the structure from r²SCAN", "program": "dft", "known_error": "In our tests of HSE06 on 19 crystals without moments, the electronic permittivity was typically 2% from the measured one, and at worst 35% too low."}, "notes": ["The indices and the reflectance, at normal incidence, hold well below the gap and above the vibrations, and the polarisability is by Clausius and Mossotti's relation. A single permittivity is a mean over directions, and the single index and the reflectance follow from the mean electronic permittivity. The principal indices are listed lowest first, and the birefringence is their spread.", "Tensors have x along a and y in the plane of a and b, and a Born tensor is that of the atom at its site's listed position, with a row for each direction of the field. An element's sites are numbered in the structure's order.", "The structure's stability wasn't tested in HSE06.", "The remaining notes are on the crystal's structure and ground state.", "In a chromate or an alkali metal's vanadate, the gap in r²SCAN can be too wide, as four were by 15 to 23% in our tests."], "values": {"electronic_permittivity": 2.86, "refractive_index": 1.69, "principal_refractive_indices": [1.677, 1.693, 1.7], "birefringence": 0.023, "reflectance_below_the_gap": 0.066, "electronic_polarisability_Å3_per_formula_unit": 14.1, "electronic_permittivity_tensor": [[2.82, 0, -0.01], [0, 2.87, 0], [-0.01, 0, 2.89]], "born_charges_e": [{"site": "Cs1", "mean": 1.39, "tensor": [[1.18, 0, -0.02], [0, 1.47, 0], [0.03, 0, 1.54]]}, {"site": "Cs2", "mean": 1.32, "tensor": [[1.39, 0, 0.07], [0, 1.36, 0], [0.06, 0, 1.22]]}, {"site": "Na", "mean": 1.22, "tensor": [[1.31, 0, 0.1], [0, 1.09, 0], [0.05, 0, 1.26]]}, {"site": "V", "mean": 3.11, "tensor": [[2.98, 0, -0.04], [0, 3.15, 0], [-0.05, 0, 3.21]]}, {"site": "O1", "mean": -1.76, "tensor": [[-1.16, 0, 0.06], [0, -1.09, 0], [0.05, 0, -3.04]]}, {"site": "O2", "mean": -1.76, "tensor": [[-2.7, 0, 0.49], [0, -1.17, 0], [0.52, 0, -1.39]]}, {"site": "O3", "mean": -1.76, "tensor": [[-1.49, 0.67, -0.33], [0.83, -2.4, 0.57], [-0.33, 0.48, -1.39]]}]}, "structure": {"cell": {"a": 6.054, "b": 6.164, "c": 8.32, "beta": 92.99}, "sites": [["Cs", "2e", 0.1545, 0.25, 0.1829], ["Cs", "2e", 0.6996, 0.25, 0.4883], ["Na", "2e", 0.6291, 0.25, 0.9743], ["V", "2e", 0.2063, 0.25, 0.7594], ["O", "2e", 0.1987, 0.25, 0.5538], ["O", "2e", 0.9403, 0.25, 0.8229], ["O", "4f", 0.3462, 0.0251, 0.8328]], "relaxed_in": "r²SCAN", "starting_structure": "a measured one from the Crystallography Open Database"}, "ground_state": {"method": "r²SCAN", "program": "dft", "energy_above_hull_meV_per_atom": 0, "magnetic_order": "none"}, "run_times": {"this_property": ["HSE06 single point (16 atoms, 8 k-points): 8 s on 16 vCPUs (AMD EPYC).", "HSE06 DFPT permittivity and Born charges with their ground state (16 atoms, 8 k-points, further k-points of its own for the field's response): 37 s on 16 vCPUs (AMD EPYC).", "Together these used 12 vCPU-minutes."]}}